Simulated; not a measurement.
{"formula": "BaAgTeF", "space_group": "P4/nmm", "property": "point defect", "of": {"defect": "Dy on Ag's site"}, "method": {"name": "DD-RSH-CAM supercell at one k-point, with the atoms held where r²SCAN+rVV10 left them after a search in PBEsol, and corrected for its size, with the 4f electrons of Dy held in the core, as many as Dy³⁺ has", "program": "VASP 6.6.1, with our DFT code for the band gap and the permittivities, and pydefect 0.10.1 for the correction", "known_error": "This sort of defect wasn't checked systematically, but donors' levels deeper than 0.1 eV were 0.4 eV from measured ones on average, and anion vacancies' 0.2 eV; any level at which the 4f shell of Dy gains or loses an electron is missing, and so is any charge that needs one."}, "notes": ["Charges from +2 to −4 were calculated, in a supercell of 48 atoms whose images lie 10.1 Å apart. There, at one mean-value k-point, away from Γ, VASP relaxed 26 defect structures with PBEsol, and then, with r²SCAN+rVV10, the best at each charge that the defect held. A relaxation stops, often at its first step in the second functional, once it is predicted to gain under 4 meV more in the first or 8 meV in the second, and that gain is counted. One that runs out of steps may have up to 50 meV left. The size correction (after Kumagai and Oba) uses a static permittivity of 12.3 to 13.2 by axis.", "VASP then ran DD-RSH-CAM on seven of the defect's structures and on the perfect cell, with the atoms held. Those are the states that were stable in r²SCAN or might become so, and the hybrid hasn't tested any other charge. The valence-band top is the perfect cell's highest level, moved by r²SCAN's step from its k-point to the true top, and the gap of 3.1 eV is DD-RSH-CAM's by our DFT code. These values leave out spin–orbit coupling, which narrows the ground state's gap by 0.20 eV. DD-RSH-CAM's share of exact exchange falls from 100% at short range to 18% at long range, which is the inverse of the crystal's electronic permittivity, and is half way between at 0.4 Å.", "Only the nearest neighbours are listed, so longer bonds may be left out.", "In our tests on seven alkali halides, DD-RSH-CAM's gap was within 0.45 eV of the measured one in five, and 0.8 and 1.3 eV too wide in the two fluorides. So this gap may be too wide, and levels may lie nearer one edge or both than is given.", "The remaining notes are on the crystal's structure and ground state.", "r²SCAN+rVV10 puts Cu's and Ag's filled d levels too high, so such a compound's gap is typically 0.6 to 1.1 eV too narrow, and can close.", "With spin–orbit coupling a gap in r²SCAN+rVV10 is usually too narrow, so it needn't be nearer the real one than the gap without."], "caution": "Some of these results are doubtful; see the notes after them.", "structure": {"origin_choice": 2, "cell": {"a": 4.529, "c": 9.544}, "sites": [["Ag", "2a", 0.75, 0.25, 0], ["Ba", "2c", 0.25, 0.25, 0.3538], ["Te", "2c", 0.25, 0.25, 0.8129], ["F", "2b", 0.75, 0.25, 0.5]], "relaxed_in": "r²SCAN+rVV10", "starting_structure": "a calculated one from the Materials Project"}, "values": {"host_band_gap_eV": 3.11, "stable_charges": [2, 1, 0, -1, -2], "transition_levels": [{"charges": "+2/+1", "above_valence_band_eV": 2.03, "below_conduction_band_eV": 1.07}, {"charges": "+1/0", "above_valence_band_eV": 2.29, "below_conduction_band_eV": 0.82}, {"charges": "0/-1", "above_valence_band_eV": 2.6, "below_conduction_band_eV": 0.51}, {"charges": "-1/-2", "above_valence_band_eV": 2.96, "below_conduction_band_eV": 0.14}]}, "ground_state": {"method": "r²SCAN+rVV10", "program": "our DFT code", "energy_above_hull_meV_per_atom": 0, "magnetic_order": "none"}, "notes_on_the_results": {"notes": ["As the Fermi level rises through the gap, the defect's charge goes from +2 to +1, then 0, then −1, then −2. (+2/+1) lies 2.03 eV above the valence-band top and 1.07 eV below the conduction-band bottom. (+1/0) lies 2.29 eV above the valence-band top and 0.82 eV below the conduction-band bottom. (0/−1) lies 2.60 eV above the valence-band top and 0.51 eV below the conduction-band bottom. (−1/−2) lies 2.96 eV above the valence-band top and 0.14 eV below the conduction-band bottom.", "Counting from the valence-band top, the study from r²SCAN+rVV10's energies, in HSE06's gap of 2.5 eV, has (+2/+1) at 1.62 eV; (+1/0) at 1.71 eV; (0/−1) at 2.18 eV; (−1/−2) at 2.49 eV. That puts (+2/+1) 0.90 eV, (+1/0) 0.81 eV, (0/−1) 0.34 eV and (−1/−2) 0.03 eV below HSE06's conduction-band bottom.", "At a charge of +2, it has 4 Te at 2.88 Å and 4 Ag at 3.31 Å, where Ag had 4 Te at 2.88 Å and 4 Ag at 3.20 Å. At a charge of +1, with one unpaired electron and 65% of the atoms' spin on one Dy and one Ag, it has 4 Te at 2.93 to 2.95 Å and 4 Ag at 3.00 to 3.48 Å, where Ag had 4 Te at 2.88 Å and 4 Ag at 3.20 Å. At a charge of 0, it has 4 Te at 2.88 to 3.06 Å and 4 Ag at 2.99 to 3.43 Å, where Ag had 4 Te at 2.88 Å and 4 Ag at 3.20 Å (of which 1 Ag is now 3.57 Å away), and lies 0.4 Å off the site, and one Ag atom has moved 1.1 Å towards the defect's site. At a charge of −1, with one unpaired electron and 42% of the atoms' spin on one Dy, it has 4 Te at 2.93 to 3.09 Å and 5 Ag at 3.01 to 3.57 Å, where Ag had 4 Te at 2.88 Å and 4 Ag at 3.20 Å, and lies 0.5 Å off the site, and one Ag atom has moved 1.0 Å towards the defect's site. At a charge of −2, it has 5 Ag at 2.88 to 3.56 Å, 4 Te at 2.98 to 3.10 Å and 1 Ba at 3.85 Å, where Ag had 4 Te at 2.88 Å and 4 Ag at 3.20 Å, and lies 0.5 Å off the site, and one Ag atom has moved 1.1 Å towards the defect's site.", "The 4f electrons of Dy are held in the core, so any band edge, level or trapping that they would bring is left out. That near the conduction-band bottom, and at so high a charge, (−1/−2) may not lie in the gap at all, given the error of the correction for the cell's size.", "In r²SCAN another spin lay about as low at a charge of −2. The hybrid wasn't run with that spin, so such a charge may be more stable than it seems here."]}, "run_times": {"this_property": ["Our DFT code, r²SCAN DFPT permittivity and Born charges with their ground state (8 atoms, 72 k-points, further k-points of its own for the field's response): 64 s on 4 vCPUs (AMD EPYC).", "Our DFT code, RPA@r²SCAN dielectric matrix at one q-point with its ground state (8 atoms, 4 k-points, 817 empty bands, 150 eV screening cutoff): 14 s on 16 vCPUs (AMD EPYC).", "Our DFT code, DD-RSH-CAM single point (8 atoms, 75 k-points): 40 s on 16 vCPUs (AMD EPYC).", "Our DFT code, DD-RSH-CAM's screened stand-in single point with band energies (8 atoms, 75 k-points, bands at 2 k-points): 56 s on 16 vCPUs (AMD EPYC).", "Our DFT code, r²SCAN single point, 2 runs (8 atoms): 11 s (75 k-points) and 11 s (192 k-points) on 4 vCPUs (AMD EPYC).", "Our DFT code, r²SCAN single point with band energies, 2 runs (8 atoms, 75 k-points): 9 s (bands at 3 k-points) and 17 s (bands at 58 k-points) on 4 vCPUs (AMD EPYC).", "Our DFT code, HSE06 single point with band energies (8 atoms, 75 k-points, bands at 2 k-points): 44 s on 16 vCPUs (AMD EPYC).", "Our DFT code, r²SCAN single point with band energies (8 atoms, 147 k-points, bands at 4 k-points): 9 s on 4 vCPUs (AMD EPYC).", "Our DFT code, r²SCAN DFPT Γ-point phonons, permittivity and Born charges with their ground state (8 atoms, 72 k-points, further k-points of its own for the field's response): 36 s on 16 vCPUs (AMD EPYC).", "pydefect, finite-size charge corrections, 36 runs: 2 to 3 s each on 4 vCPUs, summing to 79 s.", "Its runs, timed or not, include those on the perfect crystal, and the semilocal search for the defect's structures."]}}